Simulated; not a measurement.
{"formula": "MgNiSnO4", "space_group": "Imma", "property": "lattice thermal conductivity", "of": {"temperature_K": 600}, "method": {"name": "the phonons' Boltzmann equation with three-phonon, four-phonon and isotope scattering but none by spins, and wave-like tunnelling between branches, on forces from r²SCAN+U", "program": "The DFT code, phono3py 4.13 and FourPhonon 1.3, with our own scripts for the force constants", "known_error": "In our test of r²SCAN near 300 K on 44 crystals that are bonded in three dimensions, it lay typically 13% above single crystals' measured values and 50% above polycrystals', and one in ten was off by a factor of 2. None of those was a metal or a magnet, or held hydrogen."}, "notes": ["The conductivity is a mean over directions, for the perfect lattice as it is at 0 K, whether or not that survives to this temperature.", "The force constants were fitted to the forces in 50 randomly displaced supercells, with Born charges found by perturbation theory with PBEsol+U, on the crystal as relaxed in that, with a U of 6.2 eV on Ni.", "The forces are those of the antiferromagnetic state that was calculated, at 0 K. Heat that the spins carry is left out, and so is their scattering of phonons. That scattering would lower the lattice's part, above all where the spins are disordered. In our test at 300 K, MnF₂, MnO and MnTe, and NiO and Fe₂O₃ with a U, came out at 0.7 to 1.4 times their measured conductivities, but Cr₂O₃ at 3.4 times.", "The strongest bonds set the cubic forces' share, which says little of a loosely held atom.", "The carriers' medians are weighted by the heat that each mode carries, and that of the free path needn't be the product of the other two. These medians follow whichever modes still carry the heat, so more scattering can raise them.", "Branches are counted from the lowest at each wavevector.", "The phonons' mesh has 630 wavevectors, and a listed mode's share of the heat is that of all its equivalent wavevectors together. The modes nearest Γ also stand for the longer waves that the mesh misses, so their shares, and those of the lowest frequencies, depend on the mesh.", "Tunnelling between branches is in the conductivity, and is left out of the shares of the heat and of the medians.", "The crystal is taken as perfectly ordered, and any mixing of its elements on one kind of site, as in a solid solution, would usually lower the conductivity, and greatly if their masses differ widely.", "An element's sites are numbered in the order in which the structure lists them.", "The heat capacity and the diffusivity too are the vibrations' alone.", "Wavevectors q are in the reciprocal axes of the conventional cell.", "The values leave out spin–orbit coupling.", "The remaining notes are on the crystal's structure and ground state.", "In our tests on oxides of divalent Mn or Ni, the gap in r²SCAN with a U was mostly too narrow, by up to 1.8 eV.", "r²SCAN+U can choose the wrong magnetic order, or give one to a crystal that really has none."], "structure": {"cell": {"a": 6.034, "b": 6.218, "c": 8.562}, "sites": [["Mg", "4e", 0, 0.25, 0.6344], ["Ni", "4c", 0.25, 0.25, 0.25], ["Sn", "4a", 0, 0, 0], ["O", "8h", 0, 0.0173, 0.2369], ["O", "8i", 0.2327, 0.25, 0.0035]], "relaxed_in": "r²SCAN+U (U = 2.4 eV on Ni)", "starting_structure": "a calculated one from the Alexandria database"}, "values": {"conductivity_W_per_m_K": 11, "conductivity_by_axis_W_per_m_K": {"a": 11, "b": 13, "c": 10}, "isotopically_pure_conductivity_W_per_m_K": 12, "conductivity_in_100_nm_grains_W_per_m_K": 6.4, "conductivity_by_axis_within_one_100_nm_grain_W_per_m_K": {"a": 5.6, "b": 7.8, "c": 5.7}, "frequency_below_which_heat_is_carried_in_100_nm_grains_cm-1": {"50%": 92, "90%": 259}, "percent_of_heat_by_the_lowest_three_branches_in_100_nm_grains": 72, "lattice_thermal_diffusivity_mm2_per_s": 3.4, "isochoric_heat_capacity_MJ_per_m3_K": 3.35, "heat_carriers": {"median_free_path_nm": 73, "median_speed_km_per_s": 3.7, "median_lifetime_ps": 18, "percent_of_heat_capacity_that_carries_half_the_heat": 0.48}, "frequency_below_which_heat_is_carried_cm-1": {"50%": 65, "90%": 168}, "percent_of_heat_by_frequency_cm-1": {"0 to 50": 31, "50 to 100": 44, "100 to 150": 14, "150 to 200": 5, "200 to 250": 1, "250 to 300": 1, "over 300": 4}, "percent_of_heat_by_branch": {"1": 25, "2": 38, "3": 21, "4": 2, "5": 2, "6": 3, "7 to 42": 8}, "modes_that_carry_the_most_heat": [{"branch": 2, "at": "q = (1/9, 0, 0)", "equivalent_wavevectors": 2, "frequency_cm-1": 23, "speed_km_per_s": 3.8, "lifetime_ps": 260, "percent_of_heat": 4.1}, {"branch": 2, "at": "q = (1/9, 1/7, 1/5)", "equivalent_wavevectors": 8, "frequency_cm-1": 50, "speed_km_per_s": 3.9, "lifetime_ps": 53, "percent_of_heat": 3.6}, {"branch": 3, "at": "q = (1/9, 0, 0)", "equivalent_wavevectors": 2, "frequency_cm-1": 40, "speed_km_per_s": 6.4, "lifetime_ps": 71, "percent_of_heat": 3.1}, {"branch": 3, "at": "q = (0, 1/7, 0)", "equivalent_wavevectors": 2, "frequency_cm-1": 57, "speed_km_per_s": 7.2, "lifetime_ps": 39, "percent_of_heat": 3.0}, {"branch": 1, "at": "q = (0, 0, 1/5)", "equivalent_wavevectors": 2, "frequency_cm-1": 30, "speed_km_per_s": 3.8, "lifetime_ps": 140, "percent_of_heat": 3.0}, {"branch": 1, "at": "q = (1/9, 1/7, 0)", "equivalent_wavevectors": 4, "frequency_cm-1": 38, "speed_km_per_s": 4.0, "lifetime_ps": 70, "percent_of_heat": 2.6}, {"branch": 2, "at": "q = (0, 0, 1/5)", "equivalent_wavevectors": 2, "frequency_cm-1": 32, "speed_km_per_s": 4.1, "lifetime_ps": 90, "percent_of_heat": 2.3}, {"branch": 2, "at": "q = (1/9, 1/7, 0)", "equivalent_wavevectors": 4, "frequency_cm-1": 39, "speed_km_per_s": 3.9, "lifetime_ps": 62, "percent_of_heat": 2.3}], "heat_capacity_weighted_anharmonic_linewidth_percent_of_frequency": 2.1, "cubic_forces_at_classical_thermal_displacements_percent_of_harmonic": 22, "four_phonon_percent_of_heat_carrying_phonons_scattering": 6, "tunnelling_percent_of_conductivity": 4}, "ground_state": {"method": "r²SCAN+U", "program": "dft", "energy_above_hull_meV_per_atom": 12, "magnetic_order": "antiferromagnetic"}, "notes_on_the_results": {"notes": ["The conductivity would be 6% higher without four-phonon scattering, and unchanged in the relaxation-time approximation.", "Our own correction for the longest sound waves, which phono3py's mesh samples poorly, gives 15% of the conductivity.", "The grains' walls are taken to scatter every phonon. The conductivity in grains includes 0.50 W/(m K) of tunnelling, which was calculated again with the walls' scattering added to the modes' widths. The values by axis within one grain include tunnelling.", "Tunnelling isn't calculated again for the mean values without four-phonon scattering and with one isotope of each element, but is held at 0.51 W/(m K).", "By the fitted force constants, the lowest optical mode at Γ is 122 cm⁻¹, with 75% of its kinetic energy on Sn and 17% on Ni; and the lowest mode of the waves that double the cell, at q = (1/2, 0, 1/2), is 79 cm⁻¹, with 60% of its kinetic energy on Sn, 21% on O (11% on O1) and 14% on Ni. A mode can be low because its atoms are heavy, so these shares needn't show which atom is held most loosely.", "A separate calculation of its harmonic spectrum, by frozen waves, found no imaginary mode at its own wavevectors."]}, "run_times": {"this_property": ["Drawing of randomly displaced supercells: 3 s on 4 vCPUs (AMD EPYC).", "r²SCAN+U single point, 54 runs (spin-polarised): from 18 s (112 atoms, 2 k-points) to 76 s (140 atoms, 6 k-points) on 16 vCPUs (AMD EPYC), summing to 33 min.", "PBEsol+U single point (28 atoms, 36 k-points, spin-polarised): 22 s on 4 vCPUs (AMD EPYC).", "PBEsol+U single point (28 atoms, 120 k-points, spin-polarised): 12 s on 16 vCPUs (AMD EPYC).", "PBEsol+U relaxation (28 atoms, 36 k-points, spin-polarised, 5 steps): 12 s on 16 vCPUs (AMD EPYC).", "PBEsol+U single point with band energies, 2 runs (28 atoms, 120 k-points, spin-polarised): 12 s (bands at 4 k-points) and 26 s (bands at 72 k-points) on 16 vCPUs (AMD EPYC).", "PBEsol+U DFPT permittivity and Born charges with their ground state (28 atoms, 54 k-points, further k-points of its own for the field's response, spin-polarised): 65 s on 16 vCPUs (AMD EPYC).", "phono3py and FourPhonon, phonon Boltzmann transport with three-phonon scattering and randomly sampled four-phonon processes, after a fit of force constants to given forces (14 atoms, 630 three-phonon q-points): 5.1 min on 16 vCPUs (AMD EPYC).", "Together these used 11 vCPU-hours."]}}